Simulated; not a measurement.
{"formula": "Ir3InGa2", "space_group": "P4/mmm", "property": "Bader charges", "method": {"name": "r²SCAN, with Bader's analysis of the density", "program": "our DFT code", "known_error": "In our tests on over 100 crystals, our DFT code's and VASP's mean charges of an element differed by 0.01 e in the median, and by about 0.3 e at most, in perchlorates, where our DFT code's match a calculation with all the electrons."}, "notes": ["A Bader charge is not an oxidation state: in a salt it's usually smaller, and in an alloy it also counts how the atoms share the space.", "Our own script averages the atoms' charges, and gives any maximum of the density on a bond between two like atoms of a non-metal or metalloid to those atoms.", "Electrons between the atoms, as in an electride, count as an atom's unless the density has a maximum there.", "The values leave out spin–orbit coupling."], "structure": {"cell": {"a": 2.988, "c": 9.964}, "sites": [["Ir", "1a", 0, 0, 0], ["Ir", "2g", 0, 0, 0.3059], ["In", "1d", 0.5, 0.5, 0.5], ["Ga", "2h", 0.5, 0.5, 0.1582]], "relaxed_in": "r²SCAN", "starting_structure": "a calculated one from the Alexandria database"}, "values": {"mean_charges_e": {"Ir": -0.89, "In": 0.85, "Ga": 0.91}, "mean_basin_volumes_Å3": {"Ir": 18.5, "In": 14.2, "Ga": 9.6}}, "ground_state": {"method": "r²SCAN", "program": "our DFT code", "energy_above_hull_meV_per_atom": 14, "magnetic_order": "none"}, "run_times": {"this_property": ["Our DFT code, r²SCAN single point with Bader charges (6 atoms, 972 k-points): 17 s on 4 vCPUs (AMD EPYC)."]}}